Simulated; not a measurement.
{"film": "amorphous In–Ga–Zn oxide (In:Ga:Zn = 1:1:4)", "defect": "one added H", "method": "Plane-wave PAW DFT in VASP 6.6.1, with the potentials In_d, Ga_d_GW, Zn, O and H, at 450 eV, in a periodic amorphous cell of about 72 metal atoms, made self-consistent at the one k-point (¼, ¼, ¼). Each run begins with a rough one in PBEsol, which in a charged cell gives a BRMIX warning, as it starts from neutral atoms. Every run is a single point at a structure that r²SCAN relaxed in our DFT code, in a cell that a learned potential had quenched. A defect's structure is a minimum from a search about one site. It needn't be the lowest there, nor its charge the stable one. The cell has one defect for about 100 O, and a uniform background cancels any charge. Its O are matched to the perfect film's by the least movement, which also names any vacant site, and a distance from the defect is from the nearest of that site and its H. r²SCAN and LAK are meta-GGAs, and HSE06 is a screened hybrid. A shift is a core electron's binding energy, as XPS sees it, less its element's mean in the perfect cell. An initial-state shift has no hole, and is that of the depth of r²SCAN's 1s level, for the metals too. A shift with the hole comes from the cost in total energy of taking an electron from one atom's O 1s, In 3d, Ga 2p or Zn 2p shell and out of the cell, while the valence electrons relax, without spin, and the atoms and the other core electrons are held. That cost less the 1s level's depth is set against its mean over eight O, or two atoms of that metal, drawn at random from the perfect cell, and the difference is added to the initial-state shift. A defect's cell is aligned with the perfect one on the levels of the half of the atoms that lie furthest from the defect. The atoms described are any hydroxyl's O, the nearest metal to any H on metal and, where electrons are trapped, the nearby metal or pair of metals whose spheres gain most s electrons in r²SCAN. Beside an H, those must also match the metals that hold the electrons in our DFT code. If that leaves no O or no metal, the most changed one is added, which is that within 4 Å whose 1s level the defect moves most, up or down. In, Ga and Zn count as bonded to O within 2.65, 2.35 and 2.5 Å, and to H within 2.45, 2.2 and 2.25, and H to O within 1.3.", "film's_making": "The film is modelled by 6 cubic, periodic and stoichiometric cells of 156 atoms, with no surface and no hydrogen of their own. A learned potential cooled each from a melt, at 10 K/ps from 1,900 to 700 K, at no pressure. 2 more of this film's cells were dropped for beginning to crystallise. r²SCAN relaxed the cells to zero pressure, though a cube keeps a shear stress of about 1 GPa, and aged them: it put a vacancy (neutral, and +2) or a proton at each O, or a hydride beside each metal atom, relaxed, undid that and relaxed again, and kept any form that was over 0.04 eV lower with no O–O or metal–metal bond. A wider search can still find lower ones. A sputtered or ALD film isn't made so, and its structure may differ.", "known_errors": "An initial-state shift can have the wrong sign beside a defect: in our first 450 or so defects, r²SCAN's hole added 0.4 to 1.0 eV at a hydroxyl, and took 0.3 to 1.0 eV from a metal with trapped electrons, 0.2 ± 0.1 from a hydride's metal and 0.1 ± 0.2 from an O beside a vacancy. Beside a charged defect that was alone, with no free carriers, the shifts would be roughly 0.2 eV higher for each positive charge and lower for each negative one, which can be 100% of them, and that isn't added. The few drawn atoms leave the zero of the shifts with a hole unsure by about 0.04 eV, or 8% of a shift of 0.5 eV. In five defects' cells, a cutoff of 600 eV or four k-points moved r²SCAN's shifts by at most 0.01 eV, or 2% of their mean size. Between gases, such shifts were within about 5% of those of PySCF with all electrons, though each metal had only two or three gases. No larger cell was tried, and no second code has repeated a film.", "lab_check": "Against hydroxyls' measured O 1s shifts in eight crystalline hydroxides and oxyhydroxides, r²SCAN's were 14% (0.16 eV) off on average, mostly too small, which passes our bar of 25%. LAK's and HSE06's were 12% off. In amorphous InGaZnO₄, ZnGa₂O₄ and ZnAl₂O₄, seven separations of O 1s from a metal's line, less the same in that metal's own oxide, were 92% (0.23 eV) off in r²SCAN, which misses that bar, though the sources themselves scatter by 0.1 to 0.3 eV. The shifts of metal–metal bonds in GaSe and InSe had the right sign and were 33% too small, but are too few for a test. No shift at a vacancy or a hydride was checked.", "series": "XPS shifts: added H atoms in amorphous In–Ga–Zn oxide (In:Ga:Zn = 1:1:4)", "cell": {"name": "cell 2, site 146", "atoms_with_no_defect": "In12 Ga12 Zn48 O84", "side_Å": 12.43, "film's_density_g/cm³": 5.7}, "charge": "−1", "hydrogen_is": "H on metal", "atoms_within_4_Å_of_the_defect_or_described_below,_by_their_numbers_in_this_cell,_xyz_in_Å": "H 156: 0.00 0.00 0.00; Ga 20: 0.89 0.79 -0.96; O 72: -0.41 -1.85 0.89; In 9: -1.60 -1.41 -0.91; Zn 40: -0.40 -0.53 2.37; O 127: -2.49 0.35 -0.08; Zn 54: 1.63 -1.74 0.88; O 136: -0.12 2.38 -1.07; O 128: 2.66 0.84 -0.36; O 146: 1.03 0.12 -2.64; O 155: 1.68 -0.38 2.31; O 112: -0.70 1.44 2.53; Zn 39: -2.11 1.77 1.34; O 123: 2.17 -2.20 -0.91; Ga 13: 2.79 0.84 1.51; In 10: -2.23 1.79 -1.69; O 135: -1.98 -0.17 -2.70; O 109: -0.62 -2.92 -2.06; O 133: 2.05 2.50 1.70; Zn 37: 0.82 -3.74 -1.04", "about_this_form": ["This form came from a search for H on metal, which usually isn't the lowest at this charge: in r²SCAN a hydroxyl beside a metal–metal bond is often lower.", "The film doesn't go back once this defect is undone, so its changes include a lasting rearrangement."], "atoms": [{"line": "O 1s of atom 123", "is": "the most changed O within 4 Å", "neighbours_(and_how_many_O_each_metal_has)": "Ga at 1.87 Å (4 O), Zn at 1.92 Å (4 O), Zn at 2.05 Å (4 O), In at 2.27 Å (6 O)", "from_the_defect_Å": 3.22, "in_the_perfect_film": "Ga at 1.87 Å (4 O), Zn at 1.95 Å (5 O), Zn at 1.99 Å (4 O), In at 2.17 Å (6 O)", "moved_from_there_Å": 0.13, "initial-state_shift_in_r²SCAN_eV": 0.34, "of_which_the_change_from_the_perfect_film_eV": 0.36, "shift_with_the_hole_eV": {"r²SCAN": 0.44, "LAK": 0.46, "HSE06": 0.45}}, {"line": "Ga 2p of atom 20", "is": "the nearest metal to an H on metal", "neighbours": "O at 1.81, 1.87 and 1.89 Å; H at 1.53 Å; nearest metal Ga at 3.04 Å", "from_the_defect_Å": 1.53, "in_the_perfect_film": "O at 1.85, 1.86, 1.87 and 1.90 Å; nearest metal Zn at 3.07 Å", "moved_from_there_Å": 0.47, "initial-state_shift_in_r²SCAN_eV": -0.2, "of_which_the_change_from_the_perfect_film_eV": -0.14, "shift_with_the_hole_eV": {"r²SCAN": -0.39, "LAK": -0.4, "HSE06": -0.43}}], "other_atoms_within_4_Å": {"columns": "the atom (and its neighbours), its distance from the defect in Å, its initial-state shift in r²SCAN, and the change in that from the perfect film, in eV", "rows": ["O 72 (InZn3) 2.09 -0.04 0.11", "In 9 (5 O and 1 H, was 5 O) 2.32 0.01 -0.08", "Zn 40 (4 O) 2.46 0.23 -0.08", "O 127 (In2Zn2, was InGaZn2) 2.52 -0.18 -0.27", "Zn 54 (4 O, was 5 O) 2.54 0.53 0.62", "O 136 (InGa2) 2.61 0.32 0.06", "O 128 (Ga2Zn) 2.81 0.02 0.17", "O 146 (InGaZn) 2.84 -0.46 -0.02", "O 155 (GaZn3) 2.89 0.22 0.21", "O 112 (Zn4, was Zn3) 3.00 0.06 0.33", "Zn 39 (4 O) 3.07 -0.17 0.23", "Ga 13 (4 O) 3.28 -0.03 0.17", "In 10 (6 O) 3.32 0.16 0.28", "O 135 (In3Zn, was In2Zn) 3.36 -0.29 0.19", "O 109 (InZn3) 3.63 0.32 0.07", "O 133 (Ga2Zn) 3.65 0.34 -0.08", "Zn 37 (4 O) 3.96 -0.08 0.25"]}, "initial-state_shifts_in_r²SCAN_of_the_cell's_84_O": {"mean_change_from_the_perfect_film_of_the_11_within_4_Å_eV": 0.1, "greatest_eV": {"here": 1.32, "at_the_same_sites_in_the_perfect_film": 1.3}, "number_over_+0.8_eV": {"here": 3, "at_the_same_sites_in_the_perfect_film": 3}}, "rough_addition_to_the_shifts_beside_the_defect_if_it_were_alone,_with_no_background_or_free_carriers,_as_a_point_charge_in_the_film's_calculated_static_permittivity_eV": -0.22, "mean_seconds_for_one_hole_on_16_vCPUs,_with_the_last_two_starting_from_r²SCAN's_orbitals": {"the start in PBEsol": 191, "r²SCAN": 349, "LAK": 390, "HSE06": 2115}, "run_times": ["r²SCAN ground state, with core levels and field gradients, in VASP, 2 runs (156 to 157 atoms): 500 to 633 s each on 16 vCPUs (AMD EPYC, Intel Xeon).", "single points with a core hole in r²SCAN, then LAK, then HSE06, in VASP, 2 runs (157 atoms): 2,989 to 3,105 s each on 16 vCPUs (Intel Xeon).", "LAK ground state, with core levels and field gradients, in VASP (157 atoms): 621 s on 16 vCPUs (Intel Xeon).", "HSE06 ground state, with core levels and field gradients, in VASP (157 atoms): 3,405 s on 16 vCPUs (Intel Xeon)."]}